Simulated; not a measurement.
{"formula": "LiV3O8", "space_group": "P2_1/m", "property": "the electronic and static permittivities, Born charges and optical vibrations at Γ", "method": {"name": "the dielectric response, starting from the crystal as relaxed in r²SCAN+rVV10", "program": "our DFT code", "run_in": "r²SCAN+rVV10", "as_run": ["Our DFT code calculated the response to a field by perturbation theory in r²SCAN, and the vibrations at Γ from displacements in r²SCAN+rVV10, for the relaxed crystal."], "by_quantity": ["birefringence: r²SCAN, of the electrons alone, at long wavelengths; in size", "electronic permittivity: r²SCAN", "refractive index: r²SCAN, of the electrons alone, at long wavelengths"], "in_general": "Perturbation theory gives the electronic permittivity and, except in most magnets, the Born charges. Where it can't take the ground state's functional, another stands in. Harmonic vibrations give the ions' part. Against measurements, r²SCAN's electronic permittivity was typically 5% off (HSE06's 2%), at worst 31% high or 66% low, and the top frequency 3%. Across 120 crystals, r²SCAN's static permittivity was typically 4% off below 20, and 21% above. Our DFT code gives the electrons' response and force constants. A repeat uses VASP. Our own scripts take slopes where runs give only forces or Berry phases, impose symmetry and sum rules, find the modes, and apply Gonze and Lee's formulas."}, "notes": ["Our DFT code calculated the response to a field by perturbation theory in r²SCAN, and the vibrations at Γ from displacements in r²SCAN+rVV10, for the relaxed crystal."], "values": {"electronic_permittivity": "5.22 (in r²SCAN)", "static_permittivity": 33.8, "refractive_index": "2.284 (in r²SCAN)", "birefringence": "0.581 (in r²SCAN)", "lowest_optical_vibration_at_Γ_in_cm⁻¹": 45, "highest_vibration_at_Γ_without_the_longitudinal_shift_in_cm⁻¹": 1065, "highest_vibration_at_Γ_with_the_longitudinal_shift_in_cm⁻¹": 1067}, "structure": {"cell": {"a": 6.586, "b": 3.539, "c": 11.67, "beta": 104.42}, "sites": [["Li", "2e", 0.1863, 0.25, 0.1809], ["V", "2e", 0.6986, 0.25, 0.0384], ["V", "2e", 0.7304, 0.25, 0.3064], ["V", "2e", 0.8648, 0.25, 0.5804], ["O", "2e", 0.0548, 0.25, 0.4292], ["O", "2e", 0.1797, 0.25, 0.676], ["O", "2e", 0.3916, 0.25, 0.9579], ["O", "2e", 0.5033, 0.25, 0.2168], ["O", "2e", 0.6633, 0.25, 0.4493], ["O", "2e", 0.7554, 0.25, 0.6881], ["O", "2e", 0.826, 0.25, 0.9373], ["O", "2e", 0.8791, 0.25, 0.1737]], "relaxed_in": "r²SCAN+rVV10", "starting_structure": "a calculated one from the Materials Project"}, "notes_on_the_results": {"notes": ["Electronic permittivity ε∞, with the ions held: 6.32 along b, and from 3.74 to 5.59 in the plane of a and c, with a mean of 5.22. Well below the gap and above the vibrations, the mean gives a refractive index of 2.284, and the birefringence is 0.581.", "Born charges in e, as means over directions, with their range over an element's sites: Li +1.47, V +4.83 to +5.69, O −2.85 to −1.40.", "Static permittivity, with the ions free and the cell held: 64.4 along b, and from 6.84 to 30.2 in the plane of a and c, with a mean of 33.8. Of the 28.6 that the ions add to the mean, 3.57 comes from the vibration at 196 cm⁻¹ (kinetic energy 35% V, 35% O and 30% Li), 3.44 from that at 109 cm⁻¹ (72% V and 28% O) and 3.33 from that at 45 cm⁻¹ (88% Li). The polar vibrations' mean frequency, weighted by what each adds and taken over inverse squares, is 102 cm⁻¹.", "Optical vibrations at Γ, without the longitudinal shift, run from 45 to 1065 cm⁻¹, and number 69. The lowest one's kinetic energy is 88% Li, and the highest one's 74% O and 26% V. With the field that a long polar wave brings, the highest frequency in any direction is 1067 cm⁻¹."]}, "run_times": {"this_calculation": ["Our DFT code, r²SCAN+rVV10 finite-difference Γ-point phonons with their ground state (24 atoms, 60 k-points): 12 min on 16 vCPUs (Intel Xeon).", "Our DFT code, r²SCAN DFPT permittivity and Born charges with their ground state (24 atoms, 60 k-points, further k-points of its own for the field's response): 17 s on 16 vCPUs (Intel Xeon).", "Together these used 3.3 vCPU-hours."]}}